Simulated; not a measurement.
{"material": "I4/mmm NbPd₃(112) on I4/mcm W₅Si₃(101)", "family": "joints between two conductors", "design": {"substrate": "W5Si3", "film": "NbPd3", "fit": 1}, "method": "One abrupt interface between two stoichiometric slabs in vacuum, at 0 K, with the film strained to the substrate. Indices are on the axes of each space group's standard setting. Each crystal was relaxed beforehand in r²SCAN+rVV10 in VASP. The learned potential PET-MAD ranked its faces and endings, and with D3 chose the arrangement, and but for magnetic metals and some other magnets set the film's thinning and inner displacements and each slab's far face, which DFT holds as they are. r²SCAN+rVV10 in our DFT code (PAW, 480 eV, dipole correction) relaxed up to 6 Å on each side of the interface, and the same atoms of each slab alone, for up to three pairs of endings. The values are those of the pair with the highest work of separation less the cost of its two cuts, which is the potential's less what the bare slabs gain in DFT.", "check_against_measurements": {"summary": "The works were compared with published values for 30 pairs. The 6 pairs of solid elements, whose values rest on estimated surface energies, were 0.27 J/m² off (root mean square), but the 24 of a metal on a carbide, nitride or boride, mostly measured as liquid drops and then raised by 28% (the median by which the solid metals' calculated surface energies exceed their liquids' measured surface tensions), were 1.3 J/m² too high on average, and their differences hardly beat predicting none (1.15 against 1.26 J/m²). The work functions of 41 faces, nearly all of elements, were 0.31 eV off, and 0.11 eV too low on average. Works between other compounds, and the distance, are unchecked. About a fifth of the library was added after this comparison: most of its magnets, ordered alloys and semimetals, every crystal of over 24 atoms, and those with Pr, Nd or a noble gas.", "properties": {"work of separation": {"bar": "missed, with an error in a change of 1.18 J/m², against a bar of 0.45 and 1.44 for predicting no change", "least_change_taken_as_resolved": "1.45 J/m²"}, "contact potential": {"bar": "missed, with an error in a change of 0.41 eV, against a bar of 0.30 and 0.82 for predicting no change", "least_change_taken_as_resolved": "0.45 eV"}}}, "warnings": ["Nothing tests how far the two crystals would react in time, or whether this interface could be grown. Other faces, endings or oxygen contents can give very different values."], "substrate": {"formula": "W5Si3", "space_group": "I4/mcm", "lattice_lengths_A": [9.595, 9.595, 4.925], "face": "(101)", "cells_in_the_ending": 1, "outer_planes_before_relaxing": "W, WSi at 0.5 Å, W₂Si at 0.8 Å, Si at 1.1 Å", "on_the_relaxed_bare_face": "each element's outermost atom lies at a depth of 0.0 Å for W and 0.1 Å for Si", "bare_work_function_eV": 4.78}, "film": {"formula": "NbPd3", "space_group": "I4/mmm", "lattice_lengths_A": [3.896, 3.896, 7.995], "face": "(112)", "cells_in_the_ending": 1, "outer_planes_before_relaxing": "NbPd₃, NbPd₃ at 2.3 Å", "on_the_relaxed_bare_face": "each element's outermost atom lies at a depth of 0.0 Å for Pd and 0.3 Å for Nb", "note": "The lattice lengths are the unstrained crystal's, and the bare levels the strained film's.", "bare_work_function_eV": 4.97}, "fit": "2 cells of NbPd₃(112) on 1 of W₅Si₃(101), with [1-31] along [1-1-1], in 51.7 Å² and 96 atoms; the film is strained by −1.2% and −2.1% in the plane and +1.4% along its normal", "values": {"work_of_separation_J_per_m2": 4.21, "shortest_distance_across_A": 2.52, "contact_potential_eV": 0.2}, "standard_errors": {}, "definitions": {"work_of_separation_J_per_m2": "The energy to part the interface into two relaxed slabs, with the film still strained.", "shortest_distance_across_A": "The shortest distance between an atom of the substrate and one of the film.", "contact_potential_eV": "The film's work function less the substrate's, on the bare faces that join."}, "search": ["the learned potential PET-MAD, with D3's dispersion, relaxed 48 placings of 3 pairs of endings, and has a work of separation of 4.47 J/m² for this one", "W₅Si₃ ends, before relaxing and in one cell of its face, in W, WSi at 0.5 Å, W₂Si at 0.8 Å, Si at 1.1 Å", "NbPd₃ ends, before relaxing and in one cell of its face, in NbPd₃, NbPd₃ at 2.3 Å"], "other_endings": ["in the same DFT with W₅Si₃ ending in WSi, W₂Si at 0.4 Å, Si at 0.7 Å, W at 1.1 Å, which ranks 0.21 J/m² behind: contact potential +0.30 eV and work of separation 4.25 J/m², with a bare work function of 4.67 eV for W₅Si₃ and Pd–Si nearest across (its joined cell's furthest atom, of Nb, moved 0.63 Å)", "in the same DFT with W₅Si₃ ending in W, W at 0.7 Å, WSi at 1.2 Å, W₂Si at 1.5 Å, which ranks 0.43 J/m² behind: contact potential +0.56 eV and work of separation 4.04 J/m², with a bare work function of 4.42 eV for W₅Si₃ and Pd–W nearest across (its joined cell's furthest atom, of Pd, moved 0.52 Å)"], "bonding": "shortest distance across 2.52 Å (Pd–Si, the film's atom first); contacts within 1.17 times their covalent radii and 0.7 Å of both atoms' shortest: Pd–Si 11.6 per nm² at 2.52–2.79 Å, Nb–Si 5.8 per nm² at 2.61–2.67 Å, Nb–W 7.7 per nm² at 2.61–3.30 Å, Pd–W 17.4 per nm² at 2.70–2.99 Å", "structure": {"cell_A": [[7.218, 0.0, 0.0], [0.84, 7.169, 0.0], [0.0, 0.0, 38.4]], "symbols": "W Si W W Si W Si W W Si W W Si W Si W W Si W W Si W Si W W Si W W Si W Si W W Si W W Si W Si W W Si W W Si W Si W Nb Pd Pd Pd Nb Pd Pd Pd Nb Pd Pd Pd Nb Pd Pd Pd Nb Pd Pd Pd Nb Pd Pd Pd Nb Pd Pd Pd Nb Pd Pd Pd Nb Pd Pd Pd Nb Pd Pd Pd Nb Pd Pd Pd Nb Pd Pd Pd", "substrate_atoms": 48, "positions_from_the_learned_potential_A": [[6.86, 3.23, 6.62], [3.03, 0.55, 6.81], [5.95, 6.19, 7.12], [0.5, 0.77, 6.96], [4.47, 4.11, 6.79], [2.23, 2.97, 7.39], [1.09, 5.26, 7.14], [5.06, 1.73, 7.81], [3.24, 5.76, 8.39], [7.35, 2.3, 8.99], [6.1, 4.46, 9.08], [7.82, 6.93, 9.14], [3.8, 3.39, 9.25], [2.41, 1.17, 9.39], [5.23, 6.82, 9.59], [1.45, 4.17, 10.0], [5.27, 1.8, 10.63], [2.33, 6.33, 11.0], [4.31, 4.81, 11.28], [6.99, 6.2, 11.38], [2.95, 2.63, 11.42], [0.61, 1.52, 11.51], [6.55, 3.67, 11.76], [3.46, 0.21, 12.16], [1.58, 4.27, 12.82], [5.71, 0.81, 13.23], [4.43, 2.98, 13.46], [6.13, 5.45, 13.59], [2.11, 1.86, 13.59], [1.58, 6.84, 13.69], [3.56, 5.33, 13.96], [7.0, 2.68, 14.34], [3.58, 0.31, 15.04], [0.63, 4.82, 15.42], [2.63, 3.31, 15.63], [5.26, 4.75, 15.82], [1.26, 1.1, 15.76], [6.19, 0.03, 15.82], [4.91, 2.22, 15.94], [2.6, 5.88, 16.57], [7.16, 2.8, 17.14], [4.73, 6.33, 17.84], [2.71, 1.45, 17.78], [4.48, 3.76, 18.01], [0.42, 0.43, 18.08], [7.09, 5.42, 17.96], [1.94, 3.87, 18.24], [5.29, 1.19, 18.25], [1.93, 2.84, 31.54], [3.93, 4.65, 31.78], [2.48, 0.19, 31.7], [4.5, 1.99, 31.7], [1.76, 7.09, 29.5], [2.95, 1.69, 29.42], [2.36, 4.4, 29.4], [0.34, 2.6, 29.4], [0.78, 4.14, 27.13], [5.98, 2.34, 27.13], [1.37, 1.45, 27.13], [3.38, 3.24, 27.13], [7.01, 1.19, 24.81], [1.78, 3.01, 24.87], [4.39, 2.11, 24.85], [2.37, 0.31, 24.85], [2.8, 1.84, 22.59], [0.81, 0.07, 22.51], [7.45, 2.74, 22.59], [2.22, 4.55, 22.61], [5.85, 2.61, 20.33], [0.61, 4.35, 20.37], [3.21, 3.41, 20.35], [1.2, 1.65, 20.2], [5.96, 6.43, 31.54], [7.12, 1.07, 31.78], [6.51, 3.77, 31.7], [1.31, 5.57, 31.7], [4.94, 3.51, 29.5], [6.98, 5.28, 29.42], [5.55, 0.81, 29.4], [4.37, 6.18, 29.4], [3.97, 0.55, 27.13], [2.79, 5.93, 27.13], [5.4, 5.03, 27.13], [7.41, 6.82, 27.13], [3.8, 4.79, 24.86], [5.8, 6.59, 24.85], [1.2, 5.7, 24.85], [6.41, 3.89, 24.86], [6.83, 5.44, 22.58], [4.81, 3.68, 22.58], [4.24, 6.33, 22.56], [5.41, 0.97, 22.57], [2.69, 6.04, 19.56], [3.72, 0.71, 20.36], [7.32, 6.99, 20.3], [5.25, 5.25, 20.2]], "relaxed_positions_A": [[6.86, 3.23, 6.62], [3.03, 0.55, 6.81], [5.95, 6.19, 7.12], [0.5, 0.77, 6.96], [4.47, 4.11, 6.79], [2.23, 2.97, 7.39], [1.09, 5.26, 7.14], [5.06, 1.73, 7.81], [3.24, 5.76, 8.39], [7.35, 2.3, 8.99], [6.1, 4.46, 9.08], [7.82, 6.93, 9.14], [3.8, 3.39, 9.25], [2.41, 1.17, 9.39], [5.23, 6.82, 9.59], [1.45, 4.17, 10.0], [5.27, 1.8, 10.63], [2.33, 6.33, 11.0], [4.31, 4.81, 11.28], [6.99, 6.2, 11.38], [2.95, 2.63, 11.42], [0.61, 1.52, 11.51], [6.55, 3.67, 11.76], [3.46, 0.21, 12.16], [1.58, 4.27, 12.82], [5.71, 0.81, 13.23], [4.44, 3.0, 13.48], [6.13, 5.46, 13.62], [2.12, 1.86, 13.6], [1.62, 6.84, 13.67], [3.56, 5.33, 14.0], [7.0, 2.69, 14.29], [3.61, 0.31, 15.04], [0.61, 4.81, 15.46], [2.62, 3.34, 15.63], [5.26, 4.77, 15.9], [1.27, 1.12, 15.8], [6.23, 0.04, 15.8], [4.91, 2.24, 15.98], [2.63, 5.9, 16.58], [7.16, 2.8, 17.17], [4.72, 6.29, 18.04], [2.76, 1.45, 17.81], [4.49, 3.72, 18.07], [0.47, 0.44, 18.13], [7.1, 5.46, 17.97], [1.95, 3.87, 18.28], [5.34, 1.12, 18.24], [1.92, 2.79, 31.6], [3.91, 4.6, 31.84], [2.47, 0.14, 31.76], [4.49, 1.94, 31.76], [1.74, 7.04, 29.56], [2.94, 1.64, 29.48], [2.34, 4.34, 29.46], [0.33, 2.55, 29.46], [0.76, 4.09, 27.19], [5.97, 2.29, 27.19], [1.35, 1.4, 27.19], [3.36, 3.19, 27.19], [7.0, 1.14, 24.88], [1.78, 2.95, 24.92], [4.38, 2.05, 24.91], [2.36, 0.25, 24.9], [2.8, 1.76, 22.64], [0.8, 0.0, 22.58], [7.44, 2.68, 22.64], [2.22, 4.49, 22.63], [5.82, 2.47, 20.42], [0.57, 4.26, 20.37], [3.21, 3.33, 20.41], [1.2, 1.57, 20.27], [5.95, 6.37, 31.6], [7.1, 1.02, 31.84], [6.5, 3.72, 31.76], [1.3, 5.52, 31.76], [4.93, 3.46, 29.56], [6.97, 5.22, 29.48], [5.53, 0.76, 29.46], [4.35, 6.13, 29.46], [3.95, 0.5, 27.19], [2.78, 5.88, 27.19], [5.38, 4.98, 27.19], [7.39, 6.77, 27.19], [3.79, 4.74, 24.89], [5.8, 6.53, 24.91], [1.19, 5.64, 24.91], [6.4, 3.83, 24.92], [6.84, 5.36, 22.64], [4.8, 3.62, 22.65], [4.23, 6.26, 22.61], [5.4, 0.89, 22.64], [2.64, 6.0, 19.69], [3.73, 0.64, 20.37], [7.28, 6.92, 20.35], [5.23, 5.14, 20.28]], "largest_force_eV_per_A": 0.046}, "run_times": ["structure search with the learned potential PET-MAD and D3 (96 atoms): 266 s on 16 vCPUs (AMD EPYC).", "r²SCAN+rVV10 relaxation of a slab in our DFT code, 7 runs (48 to 96 atoms): 49 to 180 s each on 16 vCPUs (AMD EPYC).", "r²SCAN+rVV10 single point of a slab in our DFT code, 7 runs (48 to 96 atoms): 60 to 341 s each on 16 vCPUs (AMD EPYC, Intel Xeon)."]}